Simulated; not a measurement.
{"formula": "Ag2HgGeTe2S2", "space_group": "C2", "property": "point defect", "of": {"defect": "Hg vacancy"}, "method": {"name": "HSE06 supercell at one k-point, with the atoms held where r²SCAN+rVV10 left them after a search in PBEsol, and corrected for its size", "program": "VASP 6.6.1, with our DFT code for the band gap and the permittivities, our DFT code for the step to the valence-band top, and pydefect 0.10.1 for the correction", "known_error": "This sort of defect wasn't checked systematically, but donors' levels deeper than 0.1 eV were 0.3 eV from measured ones on average, and anion vacancies' 0.5 eV. Any check of this hybrid's levels against measurement, here or in the notes, used r²SCAN's step from the supercell's highest filled level to the valence-band top. None was repeated with the hybrid's own step, which is used here. That step is calculated in our DFT code, and is taken to be the same in VASP. At its one k-point the perfect supercell has relaxed to a structure that differs by 0.05 Å (root mean square) from the crystal's own cell. The band edges are that cell's, and the supercell's may differ, so the levels' places in the gap are less sure."}, "notes": ["Only the nearest neighbours are listed, so longer bonds may be left out.", "The remaining notes are on the crystal's structure and ground state.", "r²SCAN+rVV10 puts Cu's and Ag's filled d levels too high, so such a compound's gap is typically 0.6 to 1.1 eV too narrow, and can close.", "With spin–orbit coupling a gap in r²SCAN+rVV10 is usually too narrow, so it needn't be nearer the real one than the gap without."], "caution": "Some of these results are doubtful; see the notes after them.", "values": {"host_band_gap_eV": 0.86, "stable_charges": [0, -2], "further_charges_may_be_stable": true, "transition_levels": [{"charges": "0/-2", "above_valence_band_eV": null, "below_conduction_band_eV": null}]}, "structure": {"cell": {"a": 13.286, "b": 5.929, "c": 5.912, "beta": 114.69}, "sites": [["Ag", "4c", 0.245, 0, 0.3191], ["Hg", "2a", 0, 0.4226, 0], ["Ge", "2b", 0, 0.9197, 0.5], ["Te", "4c", 0.139, 0.1829, 0.8427], ["S", "4c", 0.1063, 0.7268, 0.3582]], "relaxed_in": "r²SCAN+rVV10", "starting_structure": "a calculated one from the Open Quantum Materials Database"}, "ground_state": {"method": "r²SCAN+rVV10", "program": "our DFT code", "energy_above_hull_meV_per_atom": 47, "magnetic_order": "none"}, "notes_on_the_results": {"notes": ["Charges from +2 to −2 were calculated, in a supercell of 48 atoms whose images lie 11.2 Å apart. There, at one mean-value k-point, away from Γ, VASP relaxed 24 defect structures with PBEsol, and then, with r²SCAN+rVV10, the best at each charge that the defect held. A relaxation stops, often at its first step in the second functional, once it is predicted to gain under 4 meV more in the first or 8 meV in the second, and that gain is counted. One that runs out of steps may have up to 50 meV left. The size correction (after Kumagai and Oba) uses a static permittivity of 12.4 to 16.5 by axis, from our DFT code's perturbation theory with r²SCAN. That functional gives this crystal a direct gap of only 0.45 eV, so the permittivity is a rough one, from a coarse k-mesh that avoids the points of high symmetry.", "VASP then ran HSE06 on three of the defect's structures and on the perfect cell, with the atoms held. Those are the states that were stable in r²SCAN or might become so, and the hybrid hasn't tested any other charge. The valence-band top is the perfect cell's highest level, moved by HSE06's own step from its k-point to the true top, and the gap of 0.9 eV is HSE06's by our DFT code. These values leave out spin–orbit coupling, which narrows the ground state's gap by 0.11 eV. The step from the perfect cell's highest filled level to the valence-band top is 0.19 eV, by two HSE06 runs in our DFT code on r²SCAN+rVV10's structures: the perfect supercell at its one k-point, and the crystal's own cell on a k-mesh. Having only one k-point shifts that level, usually downwards through the exact exchange, and counting the step from it cancels that error.", "A hybrid can put a charge's structures and spins in another order than r²SCAN+rVV10 does, and tends to favour bonds between anions. So any other one that r²SCAN+rVV10 had relaxed was to be repeated too, if by r²SCAN+rVV10's differences of energy it would come within 0.2 eV of being stable in HSE06, or within 0.8 eV where it has more such bonds than r²SCAN+rVV10's choice. None came so near.", "As the Fermi level rises through the gap, the defect's charge goes from 0 to −2. No positive state was found to be stable in the gap.", "At a charge of −2, its 2 nearest S (at first 2.69 Å away) move about 0.1 Å inwards, and its 2 nearest Te (at first 2.78 Å away) move about 0.35 Å inwards. At a charge of 0, one Te atom nearby moves 1.0 Å towards the site, and then has 1 Ge at 2.73 Å, 2 Ag at 2.75 to 3.55 Å and 1 Te at 2.87 Å, while one other Te atom moves 1.0 Å towards the site.", "At a charge of 0 at least one starting structure didn't settle, or rearranged the whole cell, and is left out. At a charge of 0 or above, the vacancy's holes can bond the anions around it in many ways. So further starting structures brought those anions together, or moved one towards the empty site. The most promising new structures, if any, were also relaxed in r²SCAN+rVV10, and count where it finds them clearly lower. A still lower one isn't ruled out. That near the conduction-band bottom, and at so high a charge, (0/−2) may not lie in the gap at all, given the error of the correction for the cell's size.", "Separate calculations, on this crystal or similar ones, suggest that, at a charge of −2, the vacancy may have a lower structure than this search found, in which an atom of another element has left its own site for the empty one. So the values that this is estimated to change most aren't given, and others may be off by some tenths of an eV. The other values and notes are for the structures that were found, which may persist behind a barrier that wasn't calculated."]}, "run_times": {"this_property": ["Our DFT code, r²SCAN single point, 2 runs (8 atoms): 6 s (48 k-points) and 11 s (200 k-points) on 4 vCPUs.", "Our DFT code, r²SCAN single point with band energies, 4 runs (8 atoms): from 11 s (120 k-points, bands at 10 k-points) to 35 s (120 k-points, bands at 179 k-points) on 4 vCPUs (Intel Xeon), summing to 83 s.", "Our DFT code, HSE06 single point with band energies (8 atoms, 75 k-points, bands at 3 k-points): 81 s on 16 vCPUs (AMD EPYC).", "Our DFT code, HSE06 single point (8 atoms, 75 k-points): 70 s on 16 vCPUs (AMD EPYC).", "Our DFT code, r²SCAN DFPT permittivity and Born charges with their ground state (8 atoms, 42 k-points): 4.3 min on 4 vCPUs (Intel Xeon 6975P-C).", "Our DFT code, r²SCAN DFPT Γ-point phonons with their ground state (8 atoms, 42 k-points): 33 min on 4 vCPUs (Intel Xeon 6975P-C).", "pydefect, finite-size charge corrections, 19 runs: 2 to 4 s each on 4 vCPUs (AMD EPYC), summing to 55 s.", "Our DFT code, HSE06 single point of the perfect supercell for the step to the valence-band top (48 atoms, 1 k-point): 74 s on 16 vCPUs (Intel Xeon).", "Our DFT code, HSE06 single point with band edges for the step to the valence-band top (8 atoms, 100 k-points): 98 s on 16 vCPUs (Intel Xeon).", "Its runs, timed or not, include those on the perfect crystal, and the semilocal search for the defect's structures."]}}